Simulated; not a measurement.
{"formula": "Hf4Co7Ge6", "space_group": "Im-3m", "property": "a calculation that gave no result", "of": {"calculation": "the vibrations' shifts with pressure"}, "method": {"name": "the vibrations' shifts with pressure, for the crystal as relaxed in r²SCAN", "program": "dft"}, "notes": ["The remaining notes are on the crystal's structure and ground state.", "r²SCAN can give a metal moments that are too large, or that the real one lacks, and can choose the wrong order."], "caution": "The crystal's structure or ground state is in some doubt; see the notes after the results.", "structure": {"cell": {"a": 7.8}, "sites": [["Hf", "8c", 0.25, 0.25, 0.25], ["Co", "2a", 0, 0, 0], ["Co", "12d", 0.25, 0, 0.5], ["Ge", "12e", 0.3164, 0, 0]], "relaxed_in": "r²SCAN", "starting_structure": "a calculated one from the Materials Project"}, "ground_state": {"method": "r²SCAN", "program": "dft", "energy_above_hull_meV_per_atom": 0, "magnetic_order": "ferrimagnetic"}, "notes_on_the_results": {"notes": ["It was stopped before it finished.", "The remaining notes are on the crystal's structure and ground state.", "In its magnetic order, a distortion strains the crystal by up to 0.2% and shifts atoms by up to 0.02 Å, which is averaged out in the structure that is given."]}, "run_times": {"this_calculation": ["r²SCAN relaxation in a fixed cell, 6 runs (34 atoms, 240 k-points, spin-polarised): from 3.7 min (2 steps) to 6.4 min (4 steps) on 16 vCPUs (AMD EPYC), summing to 28 min.", "r²SCAN finite-difference Γ-point phonons with their ground state, unfinished (34 atoms, 240 k-points, spin-polarised): 5.0 h on 32 vCPUs (AMD EPYC).", "Together these used 168 vCPU-hours."]}}